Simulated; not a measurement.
{"formula": "Sr2MgBiP", "space_group": "Cmc2_1", "property": "piezoelectric response", "method": {"name": "r²SCAN+rVV10, from the Berry phases and stresses of strained cells, the Born charges and the vibrations at Γ, at 0 K, with the response to a field in r²SCAN", "program": "dft", "known_error": "In our tests of r²SCAN on three crystals like wurtzite, d₃₃ was 2 to 20% from the measured one, and a soft crystal's coefficients, or those whose electrons' and atoms' parts largely cancel, can be much further off."}, "notes": ["The coefficients are the independent ones of one domain, in Voigt's notation, with x along a and y in the plane of a and b. e is for a held strain, and d for a free crystal.", "The values leave out spin–orbit coupling.", "The remaining notes are on the crystal's structure and ground state.", "Without spin–orbit coupling, the gap in r²SCAN+rVV10 of a compound of Pb, Bi or Po can be far wider than the real one, as it is in PbTe and Bi₂Te₃.", "With spin–orbit coupling a gap in r²SCAN+rVV10 is usually too narrow, so it needn't be nearer the real one than the gap without."], "values": {"largest_longitudinal_e_C_per_m2": 0.56, "largest_longitudinal_d_pC_per_N": 12.6, "largest_shear_d_pC_per_N": 19.8, "size_of_hydrostatic_d_pC_per_N": 3.6, "largest_longitudinal_g_mV_m_per_N": 82.3, "largest_thickness_coupling_k2_percent": 3.6, "largest_shear_thickness_coupling_k2_percent": 5.7, "largest_clamped_film_e31f_C_per_m2": 0.6, "largest_harvesting_figure_GPa": 2.4, "e_C_per_m2": {"e15": -0.15, "e24": -0.29, "e31": 0.02, "e32": -0.39, "e33": 0.56}, "d_pC_per_N": {"d15": -5.0, "d24": -12.3, "d31": 0.6, "d32": -9.7, "d33": 12.6}, "elastic_constants_GPa": {"C11": 89.0, "C12": 29.2, "C13": 19.8, "C22": 70.8, "C23": 21.6, "C33": 60.2, "C44": 23.9, "C55": 30.3, "C66": 25.6}}, "structure": {"cell": {"a": 4.61, "b": 17.952, "c": 7.298}, "sites": [["Sr", "4a", 0, 0.0231, 0], ["Sr", "4a", 0, 0.1891, 0.2818], ["Mg", "4a", 0, 0.4083, 0.1444], ["Bi", "4a", 0, 0.1749, 0.7551], ["P", "4a", 0, 0.4454, 0.7905]], "relaxed_in": "r²SCAN+rVV10", "starting_structure": "a calculated one from the Open Quantum Materials Database"}, "ground_state": {"method": "r²SCAN+rVV10", "program": "dft", "energy_above_hull_meV_per_atom": 68, "magnetic_order": "none"}, "notes_on_the_results": {"notes": ["The longitudinal e is largest in size along c, at +0.56 C/m². Of that, +0.13 comes from the electrons with the atoms held, and +0.43 from the atoms' shifts, to which the vibration at 71 cm⁻¹ (61% Sr and 37% Bi, by kinetic energy) gives +0.55.", "A plate's most nearly longitudinal thickness vibration has a coupling k² of up to 3.6%, with the plate's normal along c. Along it, the static permittivity with the cell held is 16.1, and the stiffness against stretching is 60 GPa. A shear thickness vibration's k² is up to 5.7%, with the normal along (x, y, z) = (0.00, 0.51, 0.86).", "In a film that its substrate holds in the plane, the transverse coefficient e₃₁,f, which is the charge on its faces for a stretch in the plane, is up to 0.60 C/m² in size, with the film's normal along c. The harvesting figure e₃₁,f²/ε is up to 2.4 GPa, with the normal along c, where the film's relative permittivity is 16.6.", "In size, the largest longitudinal d is 12.6 pC/N, along c. The largest voltage coefficient g of a plate with electrodes on its faces, which is d over the free crystal's permittivity, both along its normal, is 82.3 mV m/N, along c. The largest shear coefficient of any cut is 19.8 pC/N in size, with the field along (x, y, z) = (0.00, 0.52, 0.85), and the shear in a plane that contains the field. The hydrostatic coefficient, which is the polarisation that an equal pressure on all sides gives, is 3.6 pC/N in size. For a field along the polar axis, in whichever sense gives the larger result, the least of the three principal strain coefficients is −9.7 pC/N."]}, "run_times": {"this_property": ["r²SCAN+rVV10 finite-difference Γ-point phonons with their ground state (10 atoms, 120 k-points): 10 min on 16 vCPUs (AMD EPYC).", "r²SCAN DFPT permittivity and Born charges with their ground state (10 atoms, 120 k-points, 1,152-point k-mesh for the field's response in a reduced basis): 8.1 min on 16 vCPUs (AMD EPYC).", "r²SCAN+rVV10 single point with Berry-phase polarisation, 7 runs (10 atoms, 245 k-points): 37 to 87 s each on 16 vCPUs, summing to 8.1 min.", "Together these used 7.0 vCPU-hours."]}}